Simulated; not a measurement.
{"formula": "RbAc(SO4)2", "space_group": "P-1", "property": "band gap", "method": {"name": "HSE06, without phonons or spin–orbit coupling, but for the values that name the coupling", "program": "dft"}, "notes": ["HSE06's band edges were sought on its k-mesh, at points where the ground state's bands lie at or near their edges, and where its own levels pointed to a narrower gap. So a place that symmetry doesn't fix is usually taken from those bands, and is only rough.", "The change that spin–orbit coupling makes to the gap is from HSE06 made self-consistent with it.", "Coordinates of k are in the reciprocal axes of the conventional cell."], "caution": "The crystal's structure or ground state is in some doubt; see the notes after the results.", "values": {"band_gap_eV": 7.77, "gap_type": "indirect, but nearly direct", "valence_top_at": "near k = (0.07, −0.29, 0.06)", "conduction_bottom_at": "Γ", "least_direct_gap_eV": 7.79, "least_direct_gap_at": "Γ", "band_gap_with_spin_orbit_eV": 7.77, "least_direct_gap_with_spin_orbit_eV": 7.79}, "structure": {"cell": {"a": 5.526, "b": 7.245, "c": 8.807, "alpha": 85.88, "beta": 88.34, "gamma": 89.47}, "sites": [["Rb", "2i", 0.248, 0.1546, 0.3175], ["Ac", "2i", 0.1961, 0.3256, 0.802], ["S", "2i", 0.2616, 0.6751, 0.4282], ["S", "2i", 0.2694, 0.8069, 0.9521], ["O", "2i", 0.0447, 0.7985, 0.4183], ["O", "2i", 0.1013, 0.6557, 0.9163], ["O", "2i", 0.1744, 0.8802, 0.0942], ["O", "2i", 0.2435, 0.5469, 0.3047], ["O", "2i", 0.2647, 0.5776, 0.5804], ["O", "2i", 0.2803, 0.952, 0.8267], ["O", "2i", 0.4843, 0.7863, 0.4009], ["O", "2i", 0.4859, 0.2751, 0.0254]], "relaxed_in": "r²SCAN", "starting_structure": "a guess, made by putting other elements into another crystal's structure, and relaxing or resizing it with learned potentials"}, "ground_state": {"method": "r²SCAN", "program": "dft", "energy_above_hull_meV_per_atom": 0, "band_gap_eV": 6.65, "band_gap_with_spin_orbit_eV": 6.65, "magnetic_order": "none"}, "notes_on_the_results": {"notes": ["At their nearest, the two edges' k-points lie 0.27 Å⁻¹ apart.", "The remaining notes are on the crystal's structure and ground state.", "Learned potentials relaxed some other structures of this formula and put them higher, and DFT didn't calculate them, so one may still be lower."], "on_the_method": {"known_error": "In our tests on 19 crystals other than halides to which it gave over 6 eV, HSE06 missed the measured gap, mostly an edge of absorption, by 0.65 eV on average, and was usually too narrow."}}, "run_times": {"this_property": ["HSE06 single point with band energies (24 atoms, 18 k-points, bands at 8 k-points): 35 s on 32 vCPUs (Intel Xeon).", "HSE06 single point with band energies (24 atoms, 12 k-points, bands at 1 k-point): 15 s on 16 vCPUs (AMD EPYC).", "HSE06+SOC single point with band energies (24 atoms, 12 k-points, bands at 1 k-point): 7.8 min on 32 vCPUs (Intel Xeon).", "Together these used 4.5 vCPU-hours."]}}